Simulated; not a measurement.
{"formula": "InTcI6", "space_group": "C2/m", "property": "relaxed structure and formation energy", "method": {"name": "r²SCAN+rVV10", "program": "our DFT code", "known_error": "On crystals of molecules or chains in our tests, it missed measured formation enthalpies by 0.07 eV per atom and volumes by 3% on average. Its competing phases and elements may have used any of our builds. Put on one zero, their energies agreed within 0.13 meV per atom in nine of ten, but about one magnetic run in fifty ended in another state."}, "notes": ["The values with spin–orbit coupling rest on a further run, with no atom moved and the spins started along c. All the others leave it out. In our tests on six compounds, our DFT code and VASP differed by 0.01 eV per atom on average in the coupling's effect on the formation energy.", "The hull is built from a list of measured and predicted phases of these elements, in the same method. Most of those were relaxed by a learned potential and then loosely by DFT, which in a few left the potential's cell as it was.", "In our tests the cohesive energies of 22 transition metals missed by 0.4 eV per atom on average, and a compound carries its elements' errors in proportion.", "The density takes Tc's mass number as 98.", "A label such as I1 counts that element's sites, in the structure's order.", "The formation energy is relative to fcc In, hcp Tc and solid I₂.", "Our list of phases has no other structure of this formula, so none was compared.", "Technetium has no stable isotope, so this crystal is radioactive.", "Its gap is called direct or indirect in the zone of the magnetic cell, which is twice as large as the crystal's primitive cell and folds its bands.", "Without a U, the gap in r²SCAN+rVV10 of a compound with moments on an open d shell can be several times too narrow.", "r²SCAN+rVV10 can choose the wrong magnetic order, or give one to a crystal that really has none."], "structure": {"cell": {"a": 7.03, "b": 12.261, "c": 7.182, "beta": 95.36}, "sites": [["In", "2a", 0, 0, 0], ["Tc", "2c", 0, 0, 0.5], ["I", "4i", 0.3149, 0, 0.7582], ["I", "8j", 0.1567, 0.1554, 0.2839]], "relaxed_in": "r²SCAN+rVV10", "before_relaxation": {"source": "a calculated one from the Alexandria database", "space_group": "C2/m", "cell": {"a": 7.556, "b": 13.14, "c": 7.452, "beta": 98.25}, "sites": [["In", "2a", 0, 0, 0], ["Tc", "2c", 0, 0, 0.5], ["I", "4i", 0.2922, 0, 0.7669], ["I", "8j", 0.146, 0.1439, 0.2967]]}}, "values": {"formation_energy_eV_per_atom": -0.359, "energy_above_hull_meV_per_atom": 49, "cohesive_energy_eV_per_atom": 2.61, "band_gap_eV": 0.78, "gap_is_direct": true, "least_direct_gap_eV": 0.78, "density_g_per_cm3": 5.25, "volume_Å3_per_atom": 38.52, "magnetic_order": "antiferromagnetic", "kind_of_order_is_decided_in_this_method": true, "net_moment_μB_per_formula_unit": 0.0, "formation_energy_with_spin_orbit_eV_per_atom": -0.347, "band_gap_with_spin_orbit_eV": 0.74, "dimensions_of_bonding": 1, "is_polar": false, "nearest_neighbours_Å": {"Tc–I": 2.75, "In–I": 2.93}, "neighbours": {"In": "6 I (4 at 2.93 and 2 at 2.94 Å) [InI₆ octahedron, angles 81 to 99°]", "Tc": "6 I at 2.75 Å [TcI₆ octahedron]", "I1": "1 Tc at 2.75 Å and 1 In at 2.94 Å (Tc–I–In 78°)", "I2": "1 Tc at 2.75 Å and 1 In at 2.93 Å (Tc–I–In 78°)"}, "shortest_distances_of_other_pairs_Å": {"In–Tc": 3.59}, "lowest_mixture_of_other_formulas": [{"formula": "InI3", "space_group": "C2/m", "share_of_atoms": 0.5, "formation_energy_eV_per_atom": -0.614, "structure_is_by_analogy": true}, {"formula": "TcI4", "space_group": "Pbca", "share_of_atoms": 0.469, "formation_energy_eV_per_atom": -0.215, "structure_is_by_analogy": true}, {"formula": "Tc", "share_of_atoms": 0.031}], "energy_above_that_mixture_meV_per_atom": 49}, "notes_on_the_results": {"notes": ["DFT reaches this structure both by itself and after a learned potential has taken the relaxation's first steps. No distortion of lower symmetry was looked for, except any that an order of spins or orbitals brings, so the crystal may be unstable against one.", "Through its 6 I, In shares faces with 2 Tc. Through its 6 I, Tc shares faces with 2 In.", "The strongest bonds, judged by their lengths, form chains, and the shortest contact between those is I–I at 4.00 Å."]}, "run_times": {"relaxation_and_ground_state": ["The learned potential PET-MAD, first guess at the structure, which DFT may not use (8 atoms): 11 s on 4 vCPUs (AMD EPYC).", "Our DFT code, r²SCAN+rVV10 single point, 7 runs (8 atoms): from 12 s (36 k-points, light settings) to 29 s (60 k-points, spin-polarised, light settings) on 4 vCPUs (Intel Xeon), summing to 2.6 min.", "Our DFT code, r²SCAN+rVV10 single point, 11 runs (spin-polarised): from 7 s (16 atoms, 20 k-points, light settings) to 24 s (16 atoms, 32 k-points, light settings) on 16 vCPUs, summing to 2.4 min.", "Our DFT code, r²SCAN+rVV10 relaxation, 6 runs (spin-polarised): from 8 s (8 atoms, 3×3×3 k-mesh, 5 steps) to 29 s (8 atoms, 160 k-points, 2 steps) on 16 vCPUs (Intel Xeon), summing to 1.9 min.", "Our DFT code, r²SCAN+rVV10 single point with band energies, 3 runs (16 atoms, spin-polarised): from 22 s (24 k-points, bands at 11 k-points) to 84 s (80 k-points, bands at 90 k-points) on 16 vCPUs (Intel Xeon), summing to 2.2 min.", "Our DFT code, r²SCAN+rVV10+SOC single point with band energies (16 atoms, 24 k-points, bands at 11 k-points): 46 s on 16 vCPUs (Intel Xeon).", "Together these used 2.1 vCPU-hours."]}}